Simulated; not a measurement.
{"formula": "LaNiC2", "space_group": "Amm2", "property": "surface energy and work function", "of": {"face": "(0 1 1)", "terminations": ["half a plane of La, with C at 0.55 Å beneath it as cut", "half a plane of La, with Ni at 1.42 Å beneath it as cut"]}, "method": {"name": "r²SCAN on a slab", "program": "dft", "known_error": "In our r²SCAN tests, work functions were 0.2 eV too low on average and up to 0.7 (37 faces of 16 crystals), and five elements' mean surface energies within 21% of measurement; compounds' are untested."}, "notes": ["Those differ slightly, which adds to the error of any difference between the runs, and can by itself fail a check.", "The slab has no spin, so any moment that Ni would take up at the face is left out.", "The surface stress is rough: in our test on one face of a metal, it went from 0.8 to 1.9 N/m with the mesh and the thickness.", "The cut leaves half of one plane on each side, and a face that ends in a whole plane can have very different values.", "The cut breaks 26.2 La–C (2.81 to 2.83 Å), 19.6 La–Ni (3.10 to 3.11 Å), 6.5 La–La (3.81 Å) and 6.5 Ni–C (1.97 Å) bonds per nm², for the two new faces together.", "The slab's two sides differ, so its energy and stress are their means, and any pair of numbers is in the order of the terminations.", "The slab is bare and stoichiometric. A learned potential (PET-OMat) chose its cut and starting positions, from which r²SCAN relaxed it, with its middle held. A reconstruction may have been missed, and no other thickness was tried."], "structure": {"cell": {"a": 4.012, "b": 4.535, "c": 6.115}, "sites": [["La", "2a", 0, 0, 0], ["Ni", "2b", 0.5, 0, 0.389], ["C", "4e", 0.5, 0.1495, 0.6986]], "relaxed_in": "r²SCAN", "starting_structure": "a calculated one from the Materials Project", "slab": {"atoms": 32, "thickness_A": 14.6, "surface_cell": {"a": 3.81, "b": 8.02, "gamma": 90.0}}}, "values": {"mean_surface_energy_J_per_m2": 1.58, "work_function_eV": [1.75, 1.91], "mean_tensile_surface_stress_averaged_over_directions_N_per_m": 0.3, "outer_atoms_move_out_from_slab_middle_A": [{"La": 0.02}, {"La": -0.01}]}, "ground_state": {"method": "r²SCAN", "program": "dft", "energy_above_hull_meV_per_atom": 0, "magnetic_order": "none"}, "notes_on_the_results": {"notes": ["Another cut of this face gives 1.56 J/m², as the mean of its two sides."]}, "run_times": {"this_property": ["The learned potential PET-OMat, first guess at the structure, which DFT may not use (4 atoms): 11 s on 4 vCPUs (AMD EPYC).", "The learned potential PET-OMat, screening and relaxations of candidate slabs, 3 runs (at most 112 atoms): from 43 s (1 face) to 1.9 min (12 faces) on 16 vCPUs, summing to 3.4 min.", "r²SCAN relaxation in a fixed cell, 5 runs (cell with vacuum): from 29 s (16 atoms, 90 k-points, 6 steps) to 2.1 min (32 atoms, 50 k-points, 8 steps) on 16 vCPUs (AMD EPYC), summing to 5.8 min.", "r²SCAN single point, 6 runs: from 17 s (8 atoms, 1,836 k-points) to 79 s (24 atoms, 150 k-points, cell with vacuum) on 16 vCPUs (AMD EPYC), summing to 4.3 min.", "r²SCAN single point, 3 runs (4 atoms): from 16 s (3,825 k-points) to 67 s (3,750 k-points) on 4 vCPUs (AMD EPYC), summing to 1.8 min.", "r²SCAN single point (32 atoms, 108 k-points, cell with vacuum): 2.0 min on 16 vCPUs (AMD EPYC).", "Together these used 4.3 vCPU-hours.", "These runs were for 5 cuts of its faces together."]}}